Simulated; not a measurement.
{"formula": "MgMnHfS4", "space_group": "Imma", "property": "infrared spectrum", "method": {"name": "r²SCAN, from the harmonic vibrations at Γ and the Born charges, with those charges from Berry phases, and with the electronic permittivity in PBEsol+U (U = 3.9 eV on Mn)", "program": "dft", "known_error": "In our tests of r²SCAN on 200 measured infrared and Raman lines of 41 crystals, half of the frequencies were within 1.6% and nine in ten within 7%, soft ones worst, but no intensity was compared with a measurement; none of those tests was on a magnet."}, "notes": ["By symmetry, the optical modes are 5Ag + 2B1g + 4B2g + 4B3g, seen in Raman spectra alone; 8B1u + 6B2u + 6B3u, seen in infrared spectra alone; and 4Au, seen in neither.", "Only a few kinds of bond are examined in naming a mode's motion, so it may also stretch others.", "The lines are at their harmonic, transverse frequencies. Stability away from Γ wasn't calculated. Intensities are areas, averaged over directions and for a mole of the formula as it's written. A relative one has the largest as 100, and is null where symmetry forbids the line. Brackets give the direction of the field that is absorbed. Only the main shares of the kinetic energy are given.", "The values leave out spin–orbit coupling.", "The remaining notes are on the crystal's structure and ground state.", "r²SCAN can choose the wrong magnetic order, or give one to a crystal that really has none."], "caution": "Some of these results are doubtful; see the notes after them.", "structure": {"cell": {"a": 7.431, "b": 7.496, "c": 10.738}, "sites": [["Mg", "4e", 0, 0.25, 0.6403], ["Mn", "4c", 0.25, 0.25, 0.25], ["Hf", "4a", 0, 0, 0], ["S", "8h", 0, 0.0189, 0.2354], ["S", "8i", 0.2361, 0.25, 0.0016]], "relaxed_in": "r²SCAN", "starting_structure": "a calculated one from the Alexandria database"}, "values": {"infrared_active_lines": 20, "strongest_line_cm-1": 175, "its_intensity_km_per_mol": 1022, "total_intensity_km_per_mol": 3826, "highest_polar_longitudinal_frequency_cm-1": 387, "lines": [{"frequency_cm-1": 53, "symmetry": "Au", "relative_intensity": null, "raman_active": false, "kinetic_energy": "Hf 93%"}, {"frequency_cm-1": 57, "symmetry": "B2u (∥ b)", "relative_intensity": 2, "raman_active": false, "kinetic_energy": "Hf 62%, Mn 24%"}, {"frequency_cm-1": 65, "symmetry": "B3u (∥ a)", "relative_intensity": 0, "raman_active": false, "kinetic_energy": "Mn 69%, Hf 16%"}, {"frequency_cm-1": 73, "symmetry": "B2u (∥ b)", "relative_intensity": 8, "raman_active": false, "kinetic_energy": "Hf 65%, S 18%"}, {"frequency_cm-1": 78, "symmetry": "B1u (∥ c)", "relative_intensity": 0, "raman_active": false, "kinetic_energy": "Mn 65%, Hf 26%"}, {"frequency_cm-1": 87, "symmetry": "B3u (∥ a)", "relative_intensity": 1, "raman_active": false, "kinetic_energy": "Mn 48%, S 30%, Mg 16%"}, {"frequency_cm-1": 93, "symmetry": "Au", "relative_intensity": null, "raman_active": false, "kinetic_energy": "Mn 76%, S 21%"}, {"frequency_cm-1": 98, "symmetry": "B1u (∥ c)", "relative_intensity": 1, "raman_active": false, "kinetic_energy": "Hf 43%, Mn 28%, S 15%"}, {"frequency_cm-1": 139, "symmetry": "B2g", "relative_intensity": null, "raman_active": true, "kinetic_energy": "S 85%"}, {"frequency_cm-1": 147, "symmetry": "Ag", "relative_intensity": null, "raman_active": true, "kinetic_energy": "S 76%, Mg 24%"}, {"frequency_cm-1": 157, "symmetry": "B3g", "relative_intensity": null, "raman_active": true, "kinetic_energy": "S 68%, Mg 32%"}, {"frequency_cm-1": 160, "symmetry": "B3u (∥ a)", "relative_intensity": 13, "raman_active": false, "kinetic_energy": "S 70%, Mn 22%"}, {"frequency_cm-1": 165, "symmetry": "B1u (∥ c)", "relative_intensity": 41, "raman_active": false, "kinetic_energy": "S 42%, Mn 39%, Hf 20%"}, {"frequency_cm-1": 169, "symmetry": "B1g", "relative_intensity": null, "raman_active": true, "kinetic_energy": "S 100%"}, {"frequency_cm-1": 175, "symmetry": "B2u (∥ b)", "relative_intensity": 100, "raman_active": false, "kinetic_energy": "S 70%, Mn 21%", "motion": "stretches Hf–S"}, {"frequency_cm-1": 186, "symmetry": "B1u (∥ c)", "relative_intensity": 17, "raman_active": false, "kinetic_energy": "Hf 40%, S 37%, Mn 22%"}, {"frequency_cm-1": 203, "symmetry": "B2u (∥ b)", "relative_intensity": 0, "raman_active": false, "kinetic_energy": "S 71%, Mn 24%"}, {"frequency_cm-1": 209, "symmetry": "Au", "relative_intensity": null, "raman_active": false, "kinetic_energy": "S 79%, Mn 19%"}, {"frequency_cm-1": 210, "symmetry": "B2g", "relative_intensity": null, "raman_active": true, "kinetic_energy": "Mg 54%, S 46%"}, {"frequency_cm-1": 213, "symmetry": "B3u (∥ a)", "relative_intensity": 36, "raman_active": false, "kinetic_energy": "S 58%, Mn 41%"}, {"frequency_cm-1": 230, "symmetry": "B3g", "relative_intensity": null, "raman_active": true, "kinetic_energy": "S 87%", "motion": "stretches Hf–S"}, {"frequency_cm-1": 232, "symmetry": "Ag", "relative_intensity": null, "raman_active": true, "kinetic_energy": "S 64%, Mg 36%"}, {"frequency_cm-1": 234, "symmetry": "B1u (∥ c)", "relative_intensity": 17, "raman_active": false, "kinetic_energy": "S 34%, Mg 29%, Mn 27%"}, {"frequency_cm-1": 237, "symmetry": "B1g", "relative_intensity": null, "raman_active": true, "kinetic_energy": "S 100%", "motion": "stretches Hf–S"}, {"frequency_cm-1": 241, "symmetry": "B3u (∥ a)", "relative_intensity": 0, "raman_active": false, "kinetic_energy": "Mg 47%, Hf 25%, S 23%"}, {"frequency_cm-1": 246, "symmetry": "B2g", "relative_intensity": null, "raman_active": true, "kinetic_energy": "S 99%"}, {"frequency_cm-1": 262, "symmetry": "Au", "relative_intensity": null, "raman_active": false, "kinetic_energy": "S 94%", "motion": "stretches Hf–S"}, {"frequency_cm-1": 265, "symmetry": "B2u (∥ b)", "relative_intensity": 6, "raman_active": false, "kinetic_energy": "S 44%, Mg 27%, Hf 17%", "motion": "stretches Hf–S"}, {"frequency_cm-1": 270, "symmetry": "B1u (∥ c)", "relative_intensity": 9, "raman_active": false, "kinetic_energy": "S 77%", "motion": "stretches Hf–S"}, {"frequency_cm-1": 274, "symmetry": "Ag", "relative_intensity": null, "raman_active": true, "kinetic_energy": "S 98%"}, {"frequency_cm-1": 302, "symmetry": "B3u (∥ a)", "relative_intensity": 48, "raman_active": false, "kinetic_energy": "S 72%, Mg 23%", "motion": "stretches Mg–S and Hf–S"}, {"frequency_cm-1": 307, "symmetry": "B3g", "relative_intensity": null, "raman_active": true, "kinetic_energy": "S 82%, Mg 18%", "motion": "stretches Hf–S"}, {"frequency_cm-1": 320, "symmetry": "B2g", "relative_intensity": null, "raman_active": true, "kinetic_energy": "S 70%, Mg 30%", "motion": "stretches Mg–S"}, {"frequency_cm-1": 329, "symmetry": "B1u (∥ c)", "relative_intensity": 28, "raman_active": false, "kinetic_energy": "S 65%, Mg 33%", "motion": "stretches Mg–S"}, {"frequency_cm-1": 346, "symmetry": "B1u (∥ c)", "relative_intensity": 16, "raman_active": false, "kinetic_energy": "S 89%"}, {"frequency_cm-1": 347, "symmetry": "Ag", "relative_intensity": null, "raman_active": true, "kinetic_energy": "S 62%, Mg 38%", "motion": "stretches Mg–S"}, {"frequency_cm-1": 356, "symmetry": "B2u (∥ b)", "relative_intensity": 29, "raman_active": false, "kinetic_energy": "S 51%, Mg 48%", "motion": "stretches Mg–S"}, {"frequency_cm-1": 371, "symmetry": "Ag", "relative_intensity": null, "raman_active": true, "kinetic_energy": "S 100%", "motion": "stretches Hf–S"}, {"frequency_cm-1": 377, "symmetry": "B3g", "relative_intensity": null, "raman_active": true, "kinetic_energy": "S 63%, Mg 37%", "motion": "stretches Mg–S"}]}, "ground_state": {"method": "r²SCAN", "program": "dft", "energy_above_hull_meV_per_atom": 44, "magnetic_order": "antiferromagnetic"}, "notes_on_the_results": {"notes": ["HSE06 gave no electronic permittivity. The response to a field didn't converge with the k-points of our usual mesh, and no finer one was run. So PBEsol stood in for HSE06, with a U of 3.9 eV on Mn. In our tests PBEsol+U's value was 8 to 34% above HSE06's in seven magnets, and 81% in one with a narrow gap, so it doesn't compare well with another crystal's in HSE06.", "The Born charges, as means over directions and each element's atoms, are 2.45 for Mg, 2.33 for Mn, 4.99 for Hf and −2.44 for S. A line's dipole needn't follow from the mean Born charges, since their principal values run from 1.36 to 3.51 for Mn, from 3.10 to 7.13 for Hf and from −3.28 to −1.67 for S.", "The remaining notes are on the crystal's structure and ground state.", "Without a U, the gap in r²SCAN of a compound with moments on an open d shell can be several times too narrow."]}, "run_times": {"this_property": ["r²SCAN finite-difference Γ-point phonons with their ground state (28 atoms, 72 k-points, spin-polarised): 9.9 min on 16 vCPUs (AMD EPYC).", "r²SCAN single point with Berry-phase polarisation, 16 runs (28 atoms, 100 k-points, spin-polarised): 25 s to 3.2 min each on 16 vCPUs, summing to 33 min.", "HSE06 single point (28 atoms, 18 k-points, spin-polarised): 2.7 min on 16 vCPUs (Intel Xeon).", "HSE06 DFPT permittivity and Born charges with their ground state (28 atoms, 18 k-points, spin-polarised): 67 min on 32 vCPUs (Intel Xeon).", "PBEsol+U single point (28 atoms, 3×3×3 k-mesh, spin-polarised): 33 s on 4 vCPUs (Intel Xeon).", "PBEsol+U single point (28 atoms, 72 k-points, spin-polarised): 30 s on 16 vCPUs (Intel Xeon).", "PBEsol+U single point with band energies, 2 runs (28 atoms, 72 k-points, spin-polarised): 33 s (bands at 4 k-points) and 38 s (bands at 72 k-points) on 16 vCPUs (Intel Xeon).", "PBEsol+U DFPT permittivity and Born charges with their ground state (28 atoms, 72 k-points, 384-point k-mesh for the field's response in a reduced basis, spin-polarised): 22 min on 32 vCPUs (Intel Xeon).", "Together these used 60 vCPU-hours."]}}